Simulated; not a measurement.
{"formula": "C17H17ClN2O3", "space_group": "P-1", "property": "point defect", "of": {"defect": "O vacancy", "site": ["O", "2i", 0.3586, 0.0965, 0.6526]}, "method": {"name": "DD-RSH-CAM supercell at one k-point, with the atoms held where r²SCAN+rVV10 left them after a search in PBEsol, and corrected for its size", "program": "VASP 6.6.1, with our DFT code for the band gap and the permittivities, and pydefect 0.10.1 for the correction", "known_error": "Seven anion vacancies' levels were 0.2 eV from measured ones on average."}, "notes": ["Charges from +2 to −2 were calculated, in a supercell of 160 atoms whose images lie 10.7 Å apart. There, at one mean-value k-point, away from Γ, VASP relaxed 16 defect structures with PBEsol, and then, with r²SCAN+rVV10, the best at each charge that the defect held. A relaxation stops, often at its first step in the second functional, once it is predicted to gain under 4 meV more in the first or 8 meV in the second, and that gain is counted. One that runs out of steps may have up to 50 meV left. The size correction (after Kumagai and Oba) uses a static permittivity of 3.1 to 3.6 by axis. Of three sites it is on the one that is lowest at a charge of 0, by 0.61 and 2.77 eV in PBEsol. Its other charges were started only there, and on another site its levels may differ.", "Only the nearest neighbours are listed, so longer bonds may be left out.", "The remaining notes are on the crystal's structure and ground state.", "In a crystal of molecules, the gap in r²SCAN+rVV10 was typically 35 to 45% narrower than by G₀W₀ in our tests."], "caution": "Some of these results are doubtful; see the notes after them.", "values": {"host_band_gap_eV": 5.26, "stable_charges": [0, -1, -2], "transition_levels": [{"charges": "0/-1", "above_valence_band_eV": 4.1, "below_conduction_band_eV": 1.16}, {"charges": "-1/-2", "above_valence_band_eV": 4.7, "below_conduction_band_eV": 0.56}]}, "structure": {"cell": {"a": 8.297, "b": 9.509, "c": 11.107, "alpha": 112.41, "beta": 97.36, "gamma": 106.4}, "sites": [["C", "2i", 0.0124, 0.4633, 0.2704], ["C", "2i", 0.1009, 0.9589, 0.3169], ["C", "2i", 0.0781, 0.1029, 0.6707], ["C", "2i", 0.1038, 0.5289, 0.8399], ["C", "2i", 0.1259, 0.2681, 0.6715], ["C", "2i", 0.1493, 0.6498, 0.9719], ["C", "2i", 0.1649, 0.3999, 0.8151], ["C", "2i", 0.1788, 0.8751, 0.6742], ["C", "2i", 0.1951, 0.0293, 0.665], ["C", "2i", 0.2527, 0.6448, 0.0776], ["C", "2i", 0.3127, 0.2299, 0.1803], ["C", "2i", 0.3006, 0.1063, 0.235], ["C", "2i", 0.2668, 0.3942, 0.922], ["C", "2i", 0.2786, 0.2976, 0.611], ["C", "2i", 0.311, 0.5158, 0.0527], ["C", "2i", 0.307, 0.4174, 0.5648], ["C", "2i", 0.3934, 0.2189, 0.6141], ["H", "2i", 0.0132, 0.2681, 0.6091], ["H", "2i", 0.0404, 0.3517, 0.2312], ["H", "2i", 0.0449, 0.533, 0.6456], ["H", "2i", 0.045, 0.8035, 0.661], ["H", "2i", 0.1001, 0.7486, 0.9914], ["H", "2i", 0.1368, 0.5654, 0.3114], ["H", "2i", 0.2083, 0.1826, 0.0887], ["H", "2i", 0.2378, 0.8042, 0.604], ["H", "2i", 0.3079, 0.3419, 0.2556], ["H", "2i", 0.2855, 0.7403, 0.179], ["H", "2i", 0.3148, 0.9961, 0.1647], ["H", "2i", 0.3139, 0.2943, 0.9033], ["H", "2i", 0.3976, 0.155, 0.3307], ["H", "2i", 0.4372, 0.2593, 0.155], ["H", "2i", 0.3915, 0.5101, 0.1343], ["H", "2i", 0.3867, 0.8263, 0.4136], ["H", "2i", 0.4094, 0.666, 0.4484], ["O", "2i", 0.1271, 0.0579, 0.2573], ["O", "2i", 0.2137, 0.9141, 0.3545], ["O", "2i", 0.3586, 0.0965, 0.6526], ["N", "2i", 0.3212, 0.5173, 0.5265], ["N", "2i", 0.4555, 0.755, 0.4183], ["Cl", "2i", 0.3004, 0.9232, 0.8412]], "relaxed_in": "r²SCAN+rVV10", "starting_structure": "a measured one from the Crystallography Open Database"}, "ground_state": {"method": "r²SCAN+rVV10", "program": "our DFT code", "energy_above_hull_meV_per_atom": 246, "magnetic_order": "none"}, "notes_on_the_results": {"notes": ["VASP then ran DD-RSH-CAM on three of the defect's structures and on the perfect cell, with the atoms held. Those are the states that were stable in r²SCAN or might become so, and the hybrid hasn't tested any other charge. The valence-band top is the perfect cell's highest level, moved by r²SCAN's step from its k-point to the true top, and the gap of 5.3 eV is DD-RSH-CAM's by our DFT code. DD-RSH-CAM's share of exact exchange falls from 100% at short range to 36% at long range, which is the inverse of the crystal's electronic permittivity, and is half way between at 0.4 Å.", "As the Fermi level rises through the gap, the defect's charge goes from 0 to −1, then −2. (0/−1) lies 4.10 eV above the valence-band top and 1.16 eV below the conduction-band bottom. (−1/−2) lies 4.70 eV above the valence-band top and 0.56 eV below the conduction-band bottom. No positive state was found to be stable in the gap.", "Counting from the valence-band top, the study from r²SCAN+rVV10's energies, in HSE06's gap of 3.5 eV, has (0/−1) at 2.90 eV; (−1/−2) at 3.45 eV. That puts (0/−1) 0.58 eV and (−1/−2) 0.03 eV below HSE06's conduction-band bottom.", "At a charge of 0, one H atom nearby moves 1.0 Å towards the site, and then has 1 C at 1.09 Å, while 4 other H atoms move 0.6 to 0.8 Å towards the site, and two C have formed a bond of 1.49 Å. At a charge of −1, with one unpaired electron and 52% of the atoms' spin on two C and one O, one H atom nearby moves 1.1 Å towards the site, and then has 1 C at 1.09 Å, while 5 other H atoms move 0.5 to 0.8 Å towards the site, and two C have formed a bond of 1.45 Å. At a charge of −2, one H atom nearby moves 1.4 Å towards the site, and then has 1 C at 1.09 Å, while 2 other H atoms move 0.8 to 1.0 Å towards the site, and two C have formed a bond of 1.49 Å.", "At a charge of −2, DD-RSH-CAM leaves a force of 1.3 eV/Å, net of any in the perfect cell, on an atom, so that state might gain up to some tenths of an eV by relaxing.", "In the study in r²SCAN, the last electron at a charge of −1 and −2 is bound hardly more deeply, if at all, than one that traps itself in the perfect crystal, which gains 0.84 eV with its self-interaction avoided. So it may belong or pass to the host, and those charges may not be stable. In our tests on nine oxides of Zn, Cd or main-group metals, DD-RSH-CAM's gap was always wider than the measured one, by 0.7 eV on average. So this gap may be too wide, and levels may lie nearer one edge or both than is given.", "The remaining notes are on the crystal's structure and ground state.", "The crystal's relaxation moved far from the starting structure.", "Its volume ends 8% smaller than in the measured structure from which it began. The calculation leaves out thermal and zero-point expansion."]}, "run_times": {"this_property": ["Our DFT code, r²SCAN DFPT permittivity and Born charges with their ground state (80 atoms, 36 k-points, further k-points of its own for the field's response): 85 s on 16 vCPUs (Intel Xeon).", "Our DFT code, RPA@r²SCAN dielectric matrix at one q-point with its ground state (80 atoms, 1 k-point, 3,126 empty bands, 100 eV screening cutoff): 2.2 min on 16 vCPUs (Intel Xeon).", "Our DFT code, DD-RSH-CAM single point (80 atoms, 12 k-points): 5.7 min on 32 vCPUs (Intel Xeon).", "Our DFT code, DD-RSH-CAM's screened stand-in single point with band energies (80 atoms, 12 k-points, bands at 3 k-points): 8.7 min on 32 vCPUs (Intel Xeon).", "Our DFT code, r²SCAN single point, 2 runs (80 atoms): 20 s (60 k-points) and 29 s (12 k-points) on 16 vCPUs.", "Our DFT code, r²SCAN single point with band energies, 3 runs (80 atoms): from 35 s (12 k-points, bands at 81 k-points) to 62 s (12 k-points, bands at 70 k-points) on 16 vCPUs, summing to 2.5 min.", "Our DFT code, HSE06 single point with band energies (80 atoms, 12 k-points, bands at 4 k-points): 6.3 min on 32 vCPUs (Intel Xeon).", "Our DFT code, r²SCAN DFPT Γ-point phonons, permittivity and Born charges with their ground state (80 atoms, 36 k-points, further k-points of its own for the field's response): 36 min on 16 vCPUs (Intel Xeon).", "pydefect, finite-size charge corrections, 15 runs: 2 to 3 s each on 4 vCPUs (AMD EPYC), summing to 33 s.", "Its runs, timed or not, include those on the perfect crystal, and the semilocal search for the defect's structures."]}}